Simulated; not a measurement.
{"formula": "CoFe(PO4)F", "space_group": "Cc", "property": "altermagnetism and spin splitting", "method": {"name": "r²SCAN+U (U = 2.3 eV on Co and 2.5 eV on Fe)", "program": "dft", "known_error": "Its classing of a given order agreed with a second analysis for all 137 antiferromagnets in our tests, and r²SCAN overstated the largest splitting by 40% in the one metal that we set against photoemission (Yang et al., arXiv:2405.12575)."}, "notes": ["These values belong to the calculated collinear order, which may well not be the real one, and another order would have others.", "The remaining notes are on the crystal's structure and ground state.", "In our tests on oxides, the gap in r²SCAN with a U missed measured ones by 0.5 eV on average, and was about as often too wide as too narrow.", "r²SCAN+U can choose the wrong magnetic order, or give one to a crystal that really has none."], "structure": {"cell": {"a": 13.023, "b": 6.443, "c": 9.833, "beta": 118.68}, "sites": [["Co", "4a", 0, 0.0957, 0], ["Co", "4a", 0.0961, 0.2654, 0.3512], ["Fe", "4a", 0.2131, 0.2796, 0.8613], ["Fe", "4a", 0.3157, 0.1071, 0.2171], ["P", "4a", 0.3281, 0.3999, 0.6644], ["P", "4a", 0.4805, 0.087, 0.0517], ["O", "4a", 0.0202, 0.2222, 0.494], ["O", "4a", 0.0734, 0.4676, 0.7174], ["O", "4a", 0.2319, 0.4563, 0.4997], ["O", "4a", 0.2841, 0.2135, 0.721], ["O", "4a", 0.3497, 0.4215, 0.2792], ["O", "4a", 0.364, 0.1357, 0.0508], ["O", "4a", 0.4414, 0.3451, 0.6609], ["O", "4a", 0.464, 0.0937, 0.4407], ["F", "4a", 0.1291, 0.0799, 0.933], ["F", "4a", 0.1618, 0.1259, 0.2208]], "relaxed_in": "r²SCAN+U (U = 2.3 eV on Co and 2.5 eV on Fe)", "starting_structure": "a calculated one from the Materials Project"}, "values": {"is_altermagnet": true, "largest_spin_moment_within_a_sphere_μB": 3.43, "wave_type": "d", "mean_splitting_in_the_top_1_eV_of_filled_states_eV": 0.003, "mean_splitting_in_the_bottom_1_eV_of_empty_states_eV": 0.007, "largest_splitting_in_those_filled_states_eV": 0.073, "is_clearly_below_other_sorts_of_order": false, "best_other_order_less_best_altermagnet_meV_per_magnetic_atom": -0.2}, "ground_state": {"method": "r²SCAN+U", "program": "dft", "energy_above_hull_meV_per_atom": 2, "magnetic_order": "antiferromagnetic"}, "notes_on_the_results": {"notes": ["In the calculated order, spins are parallel out to 3.28 Å, and opposed in all of the Co1–Co2 pairs at 3.30 Å and in all of the Fe1–Fe2 pairs at 3.44 Å. An element's sites are numbered as they come in the structure. The real crystal's pattern can be another.", "It is an altermagnet, of d-wave type. No translation or inversion takes one spin's atoms to the other's, but a glide reflection does. So the two spins' bands are split, with a sign that changes across two surfaces through Γ. Of the orders that were searched, the best that isn't an altermagnet lies within 0.5 meV per Co or Fe atom of it, which is too close to rank. An order that alternates from cell to cell is no altermagnet. For each of the 5 distinct ways to double the cell, the one that is most like this order was also run, with no atom moved from this order's own relaxed structure. The lowest of those, which alternates across the (1 1 −1) planes, lies within 0.5 meV per Co or Fe atom of it, which is too close to rank. The energy that is given for the best other order counts the lowest of the doubled cells too.", "The splittings leave out spin–orbit coupling, and are between each band and the same band of the other spin at its k-point. A mean splitting is over a mesh of 251 k-points that is skewed to keep off the planes where symmetry allows no splitting. The largest splitting found in the top 1 eV of the filled states is 0.073 eV, between −1.07 and −0.99 eV from the valence top, at a point near k = (0.4, 0.46, −0.46). Bands are paired in order of energy, which understates a splitting where they cross. Here k is in the reciprocal axes of the conventional cell."]}, "run_times": {"this_property": ["r²SCAN+U single point with band energies (32 atoms, 120 k-points, bands at 125 k-points, spin-polarised): 2.7 min on 16 vCPUs (AMD EPYC).", "r²SCAN+U single point, 6 runs (spin-polarised): from 60 s (32 atoms, 96 k-points) to 3.3 min (64 atoms, 48 k-points) on 16 vCPUs (AMD EPYC), summing to 15 min.", "Together these used 4.7 vCPU-hours."]}}